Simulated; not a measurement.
{"series": "Responses to fields and strains: Hf0.5Zr0.5O2 with 2 X on cation sites and 2 Cl on anion sites, in a cell of 32 formula units, stress-free", "what_changes": "the element X", "about": "These values are gathered from the members' own records, and the series may have further members that aren't given here. A pair of members is compared in the methods that have both. The methods disagree on it if two put it in opposite orders, each by more than any stated margin, and it's otherwise too close to tell if one is within that margin. Signs are counted likewise. A percentage is null where the mean size is within the margin. Agreement between methods doesn't show that they're right.", "quantities": [{"quantity": "the polar phase's mean static permittivity", "methods_and_checks": ["DFT, for one domain at 0 K, from structures that the learned potential PET-MAD proposed. Each functional has its own relaxations. Against measurements, the static permittivity of stress-free cells in r²SCAN+rVV10 had errors of −31 to +145% (8 values) in HfO2 and its alloys and −11 to +27% (6 values) in ZrO2 and its alloys."], "members": [{"member": "Al", "r²SCAN+rVV10": 23.8, "r²SCAN": 24.8, "PBEsol": 25.2, "LDA": 23.5, "HSE06": 24.2}, {"member": "Sc", "r²SCAN+rVV10": 23.5, "r²SCAN": 24.5, "PBEsol": 24.9, "LDA": 23.2, "HSE06": 23.8}, {"member": "Y", "r²SCAN+rVV10": 23.3, "r²SCAN": 24.2, "PBEsol": 24.7, "LDA": 23.0, "HSE06": 23.4}, {"member": "La", "r²SCAN+rVV10": 23.9, "r²SCAN": 24.9, "PBEsol": 25.1, "LDA": 23.4, "HSE06": 24.1}], "agreement": {"margin": 0.2, "all methods": {"on_each_member's_sign": {"agree": 4, "disagree": 0}, "on_each_pair's_order": {"agree": 3, "disagree": 0, "too_close_to_tell": 3}}, "r²SCAN against r²SCAN+rVV10": {"on_each_member's_sign": {"agree": 4, "disagree": 0}, "on_each_pair's_order": {"agree": 4, "disagree": 0, "too_close_to_tell": 2}, "mean_difference": 0.975, "mean_absolute_difference_as_percent_of_the_mean_size": 4.1, "mean_absolute_difference_in_changes_between_members_as_percent_of_their_mean_size": 14.3}, "PBEsol against r²SCAN+rVV10": {"on_each_member's_sign": {"agree": 4, "disagree": 0}, "on_each_pair's_order": {"agree": 3, "disagree": 0, "too_close_to_tell": 3}, "mean_difference": 1.35, "mean_absolute_difference_as_percent_of_the_mean_size": 5.7, "mean_absolute_difference_in_changes_between_members_as_percent_of_their_mean_size": 28.6}, "LDA against r²SCAN+rVV10": {"on_each_member's_sign": {"agree": 4, "disagree": 0}, "on_each_pair's_order": {"agree": 3, "disagree": 0, "too_close_to_tell": 3}, "mean_difference": -0.35, "mean_absolute_difference_as_percent_of_the_mean_size": 1.5, "mean_absolute_difference_in_changes_between_members_as_percent_of_their_mean_size": 28.6}, "HSE06 against r²SCAN+rVV10": {"on_each_member's_sign": {"agree": 4, "disagree": 0}, "on_each_pair's_order": {"agree": 4, "disagree": 0, "too_close_to_tell": 2}, "mean_difference": 0.25, "mean_absolute_difference_as_percent_of_the_mean_size": 1.1, "mean_absolute_difference_in_changes_between_members_as_percent_of_their_mean_size": 47.6}}}, {"quantity": "the polar phase's e33, in C/m²", "methods_and_checks": ["DFT, for one domain at 0 K, from structures that the learned potential PET-MAD proposed. Each functional has its own relaxations. Signs are for an axis along the polarisation, as counted from the fluorite structure. This quantity wasn't checked against measurements in HfO2 or ZrO2."], "members": [{"member": "Al", "r²SCAN+rVV10": -1.9, "r²SCAN": -1.87, "PBEsol": -1.86, "LDA": -1.92, "HSE06": -1.97}, {"member": "Sc", "r²SCAN+rVV10": -1.69, "r²SCAN": -1.64, "PBEsol": -1.61, "LDA": -1.73, "HSE06": -1.78}, {"member": "Y", "r²SCAN+rVV10": -1.62, "r²SCAN": -1.52, "PBEsol": -1.55, "LDA": -1.71, "HSE06": -1.57}, {"member": "La", "r²SCAN+rVV10": -1.51, "r²SCAN": -1.38, "PBEsol": -1.43, "LDA": -1.65, "HSE06": -1.42}], "agreement": {"margin": 0.015, "all methods": {"on_each_member's_sign": {"agree": 4, "disagree": 0}, "on_each_pair's_order": {"agree": 6, "disagree": 0}}, "r²SCAN against r²SCAN+rVV10": {"on_each_member's_sign": {"agree": 4, "disagree": 0}, "on_each_pair's_order": {"agree": 6, "disagree": 0}, "mean_difference": 0.0775, "mean_absolute_difference_as_percent_of_the_mean_size": 4.6, "mean_absolute_difference_in_changes_between_members_as_percent_of_their_mean_size": 28.2}, "PBEsol against r²SCAN+rVV10": {"on_each_member's_sign": {"agree": 4, "disagree": 0}, "on_each_pair's_order": {"agree": 6, "disagree": 0}, "mean_difference": 0.0675, "mean_absolute_difference_as_percent_of_the_mean_size": 4.0, "mean_absolute_difference_in_changes_between_members_as_percent_of_their_mean_size": 10.5}, "LDA against r²SCAN+rVV10": {"on_each_member's_sign": {"agree": 4, "disagree": 0}, "on_each_pair's_order": {"agree": 6, "disagree": 0}, "mean_difference": -0.0725, "mean_absolute_difference_as_percent_of_the_mean_size": 4.3, "mean_absolute_difference_in_changes_between_members_as_percent_of_their_mean_size": 33.1}, "HSE06 against r²SCAN+rVV10": {"on_each_member's_sign": {"agree": 4, "disagree": 0}, "on_each_pair's_order": {"agree": 6, "disagree": 0}, "mean_difference": -0.005, "mean_absolute_difference_as_percent_of_the_mean_size": 4.5, "mean_absolute_difference_in_changes_between_members_as_percent_of_their_mean_size": 53.2}}}, {"quantity": "the polar phase's d33 with its plane clamped, in pm/V", "methods_and_checks": ["DFT, for one domain at 0 K, from structures that the learned potential PET-MAD proposed. Each functional has its own relaxations. Signs are for an axis along the polarisation, as counted from the fluorite structure. This quantity wasn't checked against measurements in HfO2 or ZrO2."], "members": [{"member": "Al", "note": "Its own record lists a doubt. The polar phase's softest strain has a modulus of 65 GPa in r²SCAN+rVV10, 53 GPa in r²SCAN, 61 GPa in PBEsol, 75 GPa in LDA and 45 GPa in HSE06, so the constants d that involve it are uncertain.", "r²SCAN+rVV10": -5.16, "r²SCAN": -5.13, "PBEsol": -5.27, "LDA": -5.18, "HSE06": -5.42}, {"member": "Sc", "r²SCAN+rVV10": -4.72, "r²SCAN": -4.57, "PBEsol": -4.68, "LDA": -4.85, "HSE06": -4.89}, {"member": "Y", "r²SCAN+rVV10": -4.56, "r²SCAN": -4.26, "PBEsol": -4.54, "LDA": -4.85, "HSE06": -4.29}, {"member": "La", "r²SCAN+rVV10": -4.62, "r²SCAN": -4.17, "PBEsol": -4.51, "LDA": -5.05, "HSE06": -4.15}], "agreement": {"margin": 0.05, "all methods": {"on_each_member's_sign": {"agree": 4, "disagree": 0}, "on_each_pair's_order": {"agree": 3, "disagree": 2, "too_close_to_tell": 1}}, "r²SCAN against r²SCAN+rVV10": {"on_each_member's_sign": {"agree": 4, "disagree": 0}, "on_each_pair's_order": {"agree": 5, "disagree": 1}, "mean_difference": 0.232, "mean_absolute_difference_as_percent_of_the_mean_size": 4.9, "mean_absolute_difference_in_changes_between_members_as_percent_of_their_mean_size": 74.2}, "PBEsol against r²SCAN+rVV10": {"on_each_member's_sign": {"agree": 4, "disagree": 0}, "on_each_pair's_order": {"agree": 5, "disagree": 0, "too_close_to_tell": 1}, "mean_difference": 0.015, "mean_absolute_difference_as_percent_of_the_mean_size": 1.5, "mean_absolute_difference_in_changes_between_members_as_percent_of_their_mean_size": 35.8}, "LDA against r²SCAN+rVV10": {"on_each_member's_sign": {"agree": 4, "disagree": 0}, "on_each_pair's_order": {"agree": 4, "disagree": 1, "too_close_to_tell": 1}, "mean_difference": -0.217, "mean_absolute_difference_as_percent_of_the_mean_size": 4.6, "mean_absolute_difference_in_changes_between_members_as_percent_of_their_mean_size": 73.2}, "HSE06 against r²SCAN+rVV10": {"on_each_member's_sign": {"agree": 4, "disagree": 0}, "on_each_pair's_order": {"agree": 5, "disagree": 1}, "mean_difference": 0.0775, "mean_absolute_difference_as_percent_of_the_mean_size": 6.1, "mean_absolute_difference_in_changes_between_members_as_percent_of_their_mean_size": 138.4}}}, {"quantity": "the tetragonal phase's mean static permittivity", "methods_and_checks": ["DFT, for one domain at 0 K, from structures that the learned potential PET-MAD proposed. Each functional has its own relaxations. Against measurements, the static permittivity of stress-free cells in r²SCAN+rVV10 had errors of −31 to +145% (8 values) in HfO2 and its alloys and −11 to +27% (6 values) in ZrO2 and its alloys."], "members": [{"member": "Al", "note": "In r²SCAN+rVV10, r²SCAN, PBEsol and HSE06 the tetragonal cell has distorted with the cell's own period, and only 60 to 77% of the Hf and Zr that could have eight bonds keep them. That can halve its permittivity. In r²SCAN+rVV10 the tetragonal cell would deform if it were wholly free, so its permittivity is only that of a held cell. The other methods weren't tested for that.", "PBEsol": 56.6, "LDA": 60.8, "HSE06": 53.1}, {"member": "Sc", "note": "In every method the tetragonal cell has distorted with the cell's own period, and only 33 to 43% of the Hf and Zr that could have eight bonds keep them. That can halve its permittivity.", "r²SCAN+rVV10": 30.5, "r²SCAN": 32.5, "PBEsol": 31.9, "LDA": 30.6, "HSE06": 30.6}, {"member": "Y", "note": "In every method the tetragonal cell has distorted with the cell's own period, and only 40 to 60% of the Hf and Zr that could have eight bonds keep them. That can halve its permittivity.", "r²SCAN+rVV10": 48.6, "r²SCAN": 47.6, "PBEsol": 51.4, "LDA": 48.3, "HSE06": 47.0}, {"member": "La", "note": "In every method the tetragonal cell has distorted with the cell's own period, and only 30 to 37% of the Hf and Zr that could have eight bonds keep them. That can halve its permittivity.", "r²SCAN+rVV10": 31.4, "r²SCAN": 31.5, "PBEsol": 29.5, "LDA": 29.9, "HSE06": 37.8}]}, {"quantity": "the monoclinic phase's mean static permittivity", "methods_and_checks": ["DFT, for one domain at 0 K, from structures that the learned potential PET-MAD proposed. Each functional has its own relaxations. Against measurements, the static permittivity of stress-free cells in r²SCAN+rVV10 had errors of −31 to +145% (8 values) in HfO2 and its alloys and −11 to +27% (6 values) in ZrO2 and its alloys."], "members": [{"member": "Al", "r²SCAN+rVV10": 18.6, "r²SCAN": 18.9, "PBEsol": 19.4, "LDA": 18.4, "HSE06": 18.3}, {"member": "Sc", "r²SCAN+rVV10": 19.1, "r²SCAN": 19.6, "PBEsol": 20.1, "LDA": 19.0, "HSE06": 18.7}, {"member": "Y", "r²SCAN+rVV10": 18.9, "r²SCAN": 19.3, "PBEsol": 19.8, "LDA": 18.7, "HSE06": 18.6}, {"member": "La", "r²SCAN+rVV10": 19.7, "r²SCAN": 20.3, "PBEsol": 20.6, "LDA": 19.4, "HSE06": 19.5}], "agreement": {"margin": 0.2, "all methods": {"on_each_member's_sign": {"agree": 4, "disagree": 0}, "on_each_pair's_order": {"agree": 5, "disagree": 0, "too_close_to_tell": 1}}, "r²SCAN against r²SCAN+rVV10": {"on_each_member's_sign": {"agree": 4, "disagree": 0}, "on_each_pair's_order": {"agree": 5, "disagree": 0, "too_close_to_tell": 1}, "mean_difference": 0.45, "mean_absolute_difference_as_percent_of_the_mean_size": 2.4, "mean_absolute_difference_in_changes_between_members_as_percent_of_their_mean_size": 28.6}, "PBEsol against r²SCAN+rVV10": {"on_each_member's_sign": {"agree": 4, "disagree": 0}, "on_each_pair's_order": {"agree": 5, "disagree": 0, "too_close_to_tell": 1}, "mean_difference": 0.9, "mean_absolute_difference_as_percent_of_the_mean_size": 4.7, "mean_absolute_difference_in_changes_between_members_as_percent_of_their_mean_size": 17.1}, "LDA against r²SCAN+rVV10": {"on_each_member's_sign": {"agree": 4, "disagree": 0}, "on_each_pair's_order": {"agree": 5, "disagree": 0, "too_close_to_tell": 1}, "mean_difference": -0.2, "mean_absolute_difference_as_percent_of_the_mean_size": 1.0, "mean_absolute_difference_in_changes_between_members_as_percent_of_their_mean_size": 17.1}, "HSE06 against r²SCAN+rVV10": {"on_each_member's_sign": {"agree": 4, "disagree": 0}, "on_each_pair's_order": {"agree": 5, "disagree": 0, "too_close_to_tell": 1}, "mean_difference": -0.3, "mean_absolute_difference_as_percent_of_the_mean_size": 1.6, "mean_absolute_difference_in_changes_between_members_as_percent_of_their_mean_size": 17.1}}}]}